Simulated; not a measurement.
{"series": "Ni(CH3)Cl* → NiCl* + CH3*, on the clean faces of conductors", "what_changes": "the face", "about": "These values are gathered from the members' own records, and the series may have further members that aren't given here. A pair of members is compared in the methods that have both. The methods disagree on it if two put it in opposite orders, each by more than any stated margin, and it's otherwise too close to tell if one is within that margin. Signs are counted likewise. A percentage is null where the mean size is within the margin. Agreement between methods doesn't show that they're right.", "quantities": [{"quantity": "the reaction's energy, in eV", "methods_and_checks": ["Plane-wave PAW DFT. rev-vdW-DF2 made the structures and vibrations, from starts that learned potentials proposed, and r²SCAN+rVV10, optB88-vdW and RPBE are single points on those structures. optB88-vdW is close kin to rev-vdW-DF2, so their agreement shows little, and RPBE has no dispersion, so it binds large fragments too weakly. A star marks what is adsorbed. Each fragment is alone in its cell on a clean face, where a film that grows is crowded and rough. Energies are electronic, with no zero-point energy unless they say so. Against 9 binding energies of H, O and small molecules on Ru, Rh and Ir, derived from measurements, the mean absolute error was 0.33 eV (29% of the mean size) in rev-vdW-DF2, 0.49 (43%) in r²SCAN+rVV10, 0.33 (29%) in optB88-vdW and 0.29 (25%) in RPBE. In rev-vdW-DF2, all of them were too strong. RPBE's error is mostly that of NH₃ and two alkanes, which it binds too weakly or not at all. In rev-vdW-DF2, 7 differences between them of over 0.2 eV (0.61 on average) were 25% off, and 100% had the right sign. So rev-vdW-DF2 missed our pass mark (0.2 eV and 25%, with differences under 50% off and 85% right in sign). Trends between faces are barely tested. No measured case had a halogen, a precursor or a large ligand, or was on Mo or a compound. In all 26 whole reactions that were checked against tabulated enthalpies (of metal halides, carbonyls and RuO₄), all four methods put the way from the gaseous precursor to the film too far uphill, by a mean 1.6 to 1.9 eV a molecule (47% to 57% of the mean size). Their spread doesn't show this error, and how it's shared among the steps is unknown."], "members": [{"member": "Ni(111)", "rev-vdW-DF2": 0.14, "r²SCAN+rVV10": 0.05, "optB88-vdW": 0.18, "RPBE": 0.24}, {"member": "NiAl(100)", "rev-vdW-DF2": -0.14, "r²SCAN+rVV10": -0.02, "optB88-vdW": -0.19, "RPBE": -0.27}, {"member": "NiAl(110)", "rev-vdW-DF2": 0.35, "r²SCAN+rVV10": 0.33, "optB88-vdW": 0.39, "RPBE": 0.45}, {"member": "Ni₂Al₃(10-11)", "rev-vdW-DF2": -0.35, "r²SCAN+rVV10": -0.28, "optB88-vdW": -0.39, "RPBE": -0.42}], "agreement": {"margin": 0.05, "all methods but RPBE": {"on_each_member's_sign": {"agree": 2, "disagree": 0, "too_close_to_tell": 2}, "on_each_pair's_order": {"agree": 6, "disagree": 0}}, "all methods": {"on_each_member's_sign": {"agree": 2, "disagree": 0, "too_close_to_tell": 2}, "on_each_pair's_order": {"agree": 6, "disagree": 0}}, "r²SCAN+rVV10 against rev-vdW-DF2": {"on_each_member's_sign": {"agree": 2, "disagree": 0, "too_close_to_tell": 2}, "on_each_pair's_order": {"agree": 6, "disagree": 0}, "mean_difference": 0.02, "mean_absolute_difference_as_percent_of_the_mean_size": 30.6, "mean_absolute_difference_in_changes_between_members_as_percent_of_their_mean_size": 30.3}, "optB88-vdW against rev-vdW-DF2": {"on_each_member's_sign": {"agree": 4, "disagree": 0}, "on_each_pair's_order": {"agree": 6, "disagree": 0}, "mean_difference": -0.0025, "mean_absolute_difference_as_percent_of_the_mean_size": 17.3, "mean_absolute_difference_in_changes_between_members_as_percent_of_their_mean_size": 14.7}, "RPBE against rev-vdW-DF2": {"on_each_member's_sign": {"agree": 4, "disagree": 0}, "on_each_pair's_order": {"agree": 6, "disagree": 0}, "mean_difference": 0.0, "mean_absolute_difference_as_percent_of_the_mean_size": 40.8, "mean_absolute_difference_in_changes_between_members_as_percent_of_their_mean_size": 36.1}}}, {"quantity": "the barrier, as the rise from the reactants to the highest of them, the top and the products, in eV", "methods_and_checks": ["Plane-wave PAW DFT. rev-vdW-DF2 made the structures and vibrations, from starts that learned potentials proposed, and r²SCAN+rVV10, optB88-vdW and RPBE are single points on those structures. optB88-vdW is close kin to rev-vdW-DF2, so their agreement shows little, and RPBE has no dispersion, so it binds large fragments too weakly. A star marks what is adsorbed. Each fragment is alone in its cell on a clean face, where a film that grows is crowded and rough. Energies are electronic, with no zero-point energy unless they say so. Against 15 barriers of small molecules on Ru, Rh, Ir and NiAl, derived from measurements (three are those of functionals that match molecular beams, one of them RPBE), the mean absolute error was 0.41 eV (46% of the mean size) in rev-vdW-DF2, 0.50 (55%) in r²SCAN+rVV10, 0.35 (39%) in optB88-vdW and 0.16 (18%) in RPBE. On average rev-vdW-DF2 put the 7 from the gas 0.56 eV (77%) too low, the 5 splittings on the surface 0.29 eV (31%) too low and the 3 recombinations 0.28 eV (22%) too high. In rev-vdW-DF2, 29 differences between them of over 0.2 eV (0.87 on average) were 58% off, and 86% had the right sign. So rev-vdW-DF2 missed our pass mark (0.2 eV and 25%, with differences under 50% off and 85% right in sign). RPBE met it. Trends between faces are barely tested. No measured case had a halogen, a precursor or a large ligand, or was on Mo or a silicide. In all 26 whole reactions that were checked against tabulated enthalpies (of metal halides, carbonyls and RuO₄), all four methods put the way from the gaseous precursor to the film too far uphill, by a mean 1.6 to 1.9 eV a molecule (47% to 57% of the mean size). Their spread doesn't show this error, and how it's shared among the steps is unknown."], "members": [{"member": "Ni(111)", "rev-vdW-DF2": 0.44, "r²SCAN+rVV10": 0.35, "optB88-vdW": 0.45, "RPBE": 0.51}, {"member": "NiAl(100)", "note": "On a rigid slab the saddle has no imaginary mode, so its lowest one is left out of the rates.", "rev-vdW-DF2": 0.48, "r²SCAN+rVV10": 0.54, "optB88-vdW": 0.46, "RPBE": 0.45}, {"member": "NiAl(110)", "rev-vdW-DF2": 0.59, "r²SCAN+rVV10": 0.59, "optB88-vdW": 0.61, "RPBE": 0.62}, {"member": "Ni₂Al₃(10-11)", "note": "On a rigid slab the saddle has no imaginary mode, so its lowest one is left out of the rates.", "rev-vdW-DF2": 0.25, "r²SCAN+rVV10": 0.33, "optB88-vdW": 0.24, "RPBE": 0.22}], "agreement": {"margin": 0.05, "all methods but RPBE": {"on_each_member's_sign": {"agree": 4, "disagree": 0}, "on_each_pair's_order": {"agree": 3, "disagree": 0, "too_close_to_tell": 3}}, "all methods": {"on_each_member's_sign": {"agree": 4, "disagree": 0}, "on_each_pair's_order": {"agree": 3, "disagree": 1, "too_close_to_tell": 2}}, "r²SCAN+rVV10 against rev-vdW-DF2": {"on_each_member's_sign": {"agree": 4, "disagree": 0}, "on_each_pair's_order": {"agree": 3, "disagree": 0, "too_close_to_tell": 3}, "mean_difference": 0.0125, "mean_absolute_difference_as_percent_of_the_mean_size": 13.1, "mean_absolute_difference_in_changes_between_members_as_percent_of_their_mean_size": 53.8}, "optB88-vdW against rev-vdW-DF2": {"on_each_member's_sign": {"agree": 4, "disagree": 0}, "on_each_pair's_order": {"agree": 5, "disagree": 0, "too_close_to_tell": 1}, "mean_difference": 0.0, "mean_absolute_difference_as_percent_of_the_mean_size": 3.4, "mean_absolute_difference_in_changes_between_members_as_percent_of_their_mean_size": 13.2}, "RPBE against rev-vdW-DF2": {"on_each_member's_sign": {"agree": 4, "disagree": 0}, "on_each_pair's_order": {"agree": 5, "disagree": 0, "too_close_to_tell": 1}, "mean_difference": 0.01, "mean_absolute_difference_as_percent_of_the_mean_size": 9.1, "mean_absolute_difference_in_changes_between_members_as_percent_of_their_mean_size": 34.0}}}]}